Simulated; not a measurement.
{"formula": "RbPb2F5", "space_group": "Immm", "property": "refractive index and optical absorption", "method": {"name": "r²SCAN by independent particles, moved to HSE06's gap, without excitons, local fields, phonons or spin–orbit coupling", "program": "dft", "known_error": "In our tests on 54 crystals with direct gaps over 1.2 eV, it missed the refractive index measured below the gap by 3% on average, while Abbe numbers were about a quarter too high, and absorption near the edge was often only half the measured."}, "notes": ["If p, d or f levels of Pb form a band edge, spin–orbit coupling mixes them, which can shrink the spread between polarisations.", "The onsets share the error of HSE06's gap. In our tests on ten halides of Tl or Pb, HSE06 without spin–orbit coupling missed the measured gap by 0.3 eV on average, either way.", "In our tests on five halides of Tl or Pb, HSE06's gap with the coupling was 0.4 to 1.0 eV narrower than the measured one.", "Coordinates of k are in the reciprocal axes of the conventional cell.", "The remaining notes are on the crystal's structure and ground state.", "Without spin–orbit coupling, the gap in r²SCAN of a halide of Tl or Pb is typically about 10% too narrow.", "With spin–orbit coupling a gap in r²SCAN is usually too narrow, so it needn't be nearer the real one than the gap without."], "caution": "Some of these results are doubtful; see the notes after them.", "structure": {"cell": {"a": 3.695, "b": 6.33, "c": 12.771}, "sites": [["Rb", "2a", 0, 0, 0], ["Pb", "4j", 0.5, 0, 0.3207], ["F", "2d", 0.5, 0, 0.5], ["F", "8l", 0, 0.2579, 0.3514]], "relaxed_in": "r²SCAN", "starting_structure": "a calculated one from the Alexandria database"}, "values": {"refractive_index_at_long_wavelengths": 1.73, "electronic_permittivity": 2.99, "refractive_index_at_589_nm": 1.76, "refractive_index_at_589_nm_by_polarisation": {"along a": 1.78, "along b": 1.75, "along c": 1.76}, "birefringence_at_long_wavelengths": 0.025, "birefringence_at_589_nm": 0.029, "abbe_number": 33, "onset_of_direct_absorption_at_1_per_μm_eV": 5.35, "onset_above_band_gap_eV": 0.21, "onset_of_direct_absorption_at_10_per_μm_eV": 5.52, "direct_absorption_at_589_nm_per_μm": 0, "efficiency_of_an_ideal_solar_cell_0.5_μm_thick_by_direct_absorption_percent": 0.0}, "ground_state": {"method": "r²SCAN", "program": "dft", "energy_above_hull_meV_per_atom": 45, "magnetic_order": "none"}, "notes_on_the_results": {"notes": ["Every transition is moved up by 0.78 eV, which makes the least direct gap 5.35 eV, as in HSE06. The band gap in HSE06 is 5.14 eV, and without phonons nothing is absorbed between the two.", "The transition across r²SCAN's least direct gap, at the zone-boundary point k = (0.5, 0, 0.5), is allowed: its Kane energy 2|p|²/m is 1.94 eV, as a mean over polarisations (4.6 along a, 0.00 along b and 1.2 along c).", "Some polarisation reaches 1 per μm at 5.35 eV, and at 5.49 eV all of them do, a spread of 0.14 eV. By axis, it is first reached at 5.35 eV along a, 5.49 eV along b and 5.35 eV along c.", "Up to 12 eV, the mean ε₂, smoothed by 0.1 eV, has peaks of 3.4 at 6.2 eV, 4.1 at 7.8 eV and 1.9 at 10.6 eV.", "Spin–orbit coupling, which is left out, narrows the least direct gap by 0.37 eV, and may move the onsets by as much."]}, "run_times": {"this_property": ["HSE06 single point with band energies (8 atoms, 45 k-points, bands at 8 k-points): 20 s on 16 vCPUs (AMD EPYC).", "r²SCAN single point with independent-particle optics (8 atoms, 135 k-points, 66 bands, k·p interpolation between the k-points): 17 s on 4 vCPUs (AMD EPYC).", "r²SCAN single point with independent-particle optics (8 atoms, 135 k-points, 1 k-point for the optics, 19 empty bands): 6 s on 4 vCPUs (AMD EPYC).", "Together these used 6.9 vCPU-minutes."]}}